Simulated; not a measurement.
{"formula": "C15H7NO3", "space_group": "P2_1", "property": "orbital make-up of the electronic states", "method": {"name": "r²SCAN+rVV10, with Löwdin's projections of the states", "program": "our DFT code", "known_error": "In our tests on 61 crystals, our DFT code and VASP agreed within 0.05 eV on a centre and 1 point on a share nine times in ten, but another choice of orbitals often changes a share by 10 to 60% of itself, and typically moves a centre by 0.1 eV, or by 0.3 for an early metal's d and 0.7 for a metal's p."}, "notes": ["Our DFT code projects the states on free atoms' orbitals, made orthogonal by Löwdin's method, and our own script averages over energy, so counts and shares are approximate.", "A shell's centre is the mean energy of the middle 80% of its filled states, over all its element's atoms, and its marks are the means around their 10% and 90% points. Its count includes its share of the bonds, so a formally empty shell has one too.", "Energies are from the valence-band top, and states are counted down to −12 eV. A shell may have gaps between its marks, so its centre is a mean and needn't be a level. Weight in a distant band can pull a mark far out, and the centre too.", "The shares of the highest filled and the lowest empty state are means over any states that are degenerate with them. Those within 0.3 eV can differ, since a flatter band nearby can outweigh that state.", "The rest of the states lies in shells that aren't named, such as most elements' outer s, or in no orbital, as between the atoms."], "caution": "Some of these results are doubtful; see the notes after them.", "values": {"filled_shells": {"C 2p": {"electrons_per_atom": 2.6, "centre_eV": -5.01, "lower_mark_eV": -9.6, "upper_mark_eV": -1.1}, "H 1s": {"electrons_per_atom": 0.7, "centre_eV": -5.97, "lower_mark_eV": -10.0, "upper_mark_eV": -3.1}, "O 2p": {"electrons_per_atom": 4.6, "centre_eV": -3.35, "lower_mark_eV": -6.7, "upper_mark_eV": -0.5}, "N 2p": {"electrons_per_atom": 3.8, "centre_eV": -5.81, "lower_mark_eV": -10.8, "upper_mark_eV": -1.1}}, "shares_within_0.3_eV_of_the_valence_band_top_percent": {"O 2p": 50, "C 2p": 44, "N 2p": 3, "the rest": 3}, "shares_within_0.3_eV_of_the_conduction_band_bottom_percent": {"C 2p": 80, "O 2p": 17, "the rest": 2}, "shares_of_the_highest_filled_state_percent": {"C 2p": 73, "O 2p": 25, "N 2p": 1, "the rest": 1}, "shares_of_the_lowest_empty_state_percent": {"C 2p": 82, "O 2p": 16, "N 2p": 1, "the rest": 2}}, "structure": {"cell": {"a": 7.647, "b": 5.234, "c": 12.366, "beta": 91.2}, "sites": [["C", "2a", 0.0166, 0, 0.1729], ["C", "2a", 0.0581, 0.1705, 0.0913], ["C", "2a", 0.0672, 0.1457, 0.667], ["C", "2a", 0.0985, 0.6233, 0.2843], ["C", "2a", 0.1376, 0.8066, 0.2031], ["C", "2a", 0.1456, 0.9766, 0.5826], ["C", "2a", 0.1518, 0.5305, 0.7709], ["C", "2a", 0.1826, 0.3387, 0.6891], ["C", "2a", 0.2185, 0.1569, 0.0398], ["C", "2a", 0.2222, 0.4395, 0.314], ["C", "2a", 0.3027, 0.7961, 0.1524], ["C", "2a", 0.3305, 0.3142, 0.6144], ["C", "2a", 0.3401, 0.9745, 0.0707], ["C", "2a", 0.3851, 0.4322, 0.2649], ["C", "2a", 0.4246, 0.607, 0.1858], ["H", "2a", 0.0368, 0.8163, 0.9306], ["H", "2a", 0.1901, 0.3022, 0.3759], ["H", "2a", 0.2472, 0.2933, 0.9765], ["H", "2a", 0.3869, 0.02, 0.501], ["H", "2a", 0.4668, 0.9668, 0.0329], ["H", "2a", 0.4801, 0.2882, 0.2882], ["H", "2a", 0.4482, 0.0988, 0.8513], ["O", "2a", 0.0898, 0.7775, 0.5457], ["O", "2a", 0.2543, 0.7059, 0.7934], ["O", "2a", 0.4548, 0.4567, 0.6026], ["N", "2a", 0.3006, 0.0931, 0.5554]], "relaxed_in": "r²SCAN+rVV10", "starting_structure": "a measured one from the Crystallography Open Database"}, "ground_state": {"method": "r²SCAN+rVV10", "program": "our DFT code", "energy_above_hull_meV_per_atom": 224, "magnetic_order": "none"}, "notes_on_the_results": {"notes": ["What a shell has below the lowest energy that is counted, as in the 2s bands of N, O and F, is left out, so its count can be short. That limit may run through a band here, so the marks and centres of H 1s and N 2p may depend on it.", "The remaining notes are on the crystal's structure and ground state.", "Its volume ends 6% smaller than in the measured structure from which it began. The calculation leaves out thermal and zero-point expansion.", "In our tests on crystals of molecules, so narrow a gap in r²SCAN+rVV10 was typically 25 to 40% narrower than HSE06's, which may itself be too narrow."]}, "run_times": {"this_property": ["Our DFT code, r²SCAN+rVV10 single point with density of states (52 atoms, 60 k-points, 440-point k-mesh for the density of states): 2.9 min on 16 vCPUs (Intel Xeon)."]}}